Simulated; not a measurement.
{"formula": "MnC12N4H8Se2Cl2", "space_group": "P-1", "property": "orbital make-up of the electronic states", "method": {"name": "r²SCAN+rVV10, with Löwdin's projections of the states", "program": "our DFT code", "known_error": "In our tests on 61 crystals, our DFT code and VASP agreed within 0.05 eV on a centre and 1 point on a share nine times in ten, but another choice of orbitals often changes a share by 10 to 60% of itself, and typically moves a centre by 0.1 eV, or by 0.3 for an early metal's d and 0.7 for a metal's p."}, "notes": ["Our DFT code projects the states on free atoms' orbitals, made orthogonal by Löwdin's method, and our own script averages over energy, so counts and shares are approximate.", "A shell's centre is the mean energy of the middle 80% of its filled states, over all its element's atoms, and its marks are the means around their 10% and 90% points. Its count includes its share of the bonds, so a formally empty shell has one too.", "Energies are from the valence-band top, and states are counted down to −12 eV. A shell may have gaps between its marks, so its centre is a mean and needn't be a level. Weight in a distant band can pull a mark far out, and the centre too.", "The shares of the highest filled and the lowest empty state are means over any states that are degenerate with them. Those within 0.3 eV can differ, since a flatter band nearby can outweigh that state.", "The rest of the states lies in shells that aren't named, such as most elements' outer s, or in no orbital, as between the atoms. Most metals' empty p shells aren't projected on, so their neighbours' counts and shares take in part of that weight.", "These states are calculated without spin–orbit coupling, which would split Se 4p.", "The remaining notes are on the crystal's structure and ground state.", "Without a U, the gap in r²SCAN+rVV10 of a compound with moments on an open d shell can be several times too narrow.", "r²SCAN+rVV10 can choose the wrong magnetic order, or give one to a crystal that really has none."], "caution": "Some of these results are doubtful; see the notes after them.", "structure": {"cell": {"a": 3.693, "b": 9.228, "c": 10.59, "alpha": 79.65, "beta": 82.22, "gamma": 82.74}, "sites": [["Mn", "1a", 0, 0, 0], ["C", "2i", 0.0635, 0.5066, 0.6842], ["C", "2i", 0.0593, 0.3545, 0.1363], ["C", "2i", 0.0739, 0.4803, 0.1858], ["C", "2i", 0.0934, 0.7675, 0.7821], ["C", "2i", 0.2078, 0.6217, 0.6015], ["C", "2i", 0.2217, 0.7556, 0.6482], ["N", "2i", 0.1335, 0.8967, 0.8161], ["N", "2i", 0.3535, 0.8744, 0.5759], ["H", "2i", 0.0519, 0.4023, 0.652], ["H", "2i", 0.1672, 0.3452, 0.0377], ["H", "2i", 0.195, 0.5737, 0.1255], ["H", "2i", 0.3136, 0.6145, 0.502], ["Se", "2i", 0.3326, 0.0133, 0.6742], ["Cl", "2i", 0.4911, 0.1687, 0.8959]], "relaxed_in": "r²SCAN+rVV10", "starting_structure": "a measured one from the Crystallography Open Database"}, "values": {"filled_shells": {"Mn 3d": {"electrons_per_atom": 5.2, "centre_eV": -1.92, "lower_mark_eV": -3.8, "upper_mark_eV": -0.1}, "C 2p": {"electrons_per_atom": 2.8, "centre_eV": -5.45, "lower_mark_eV": -10.3, "upper_mark_eV": -1.4}, "N 2p": {"electrons_per_atom": 3.6, "centre_eV": -4.4, "lower_mark_eV": -8.6, "upper_mark_eV": -1.7}, "H 1s": {"electrons_per_atom": 0.7, "centre_eV": -6.33, "lower_mark_eV": -10.5, "upper_mark_eV": -3.7}, "Se 4p": {"electrons_per_atom": 3.1, "centre_eV": -4.01, "lower_mark_eV": -8.1, "upper_mark_eV": -1.3}, "Cl 3p": {"electrons_per_atom": 5.6, "centre_eV": -2.72, "lower_mark_eV": -4.2, "upper_mark_eV": -1.2}}, "shares_within_0.3_eV_of_the_valence_band_top_percent": {"Mn 3d": 53, "Cl 3p": 31, "N 2p": 8, "C 2p": 2, "Se 4p": 1, "the rest": 5}, "shares_within_0.3_eV_of_the_conduction_band_bottom_percent": {"N 2p": 40, "C 2p": 34, "Se 4p": 21, "Mn 3d": 1, "the rest": 3}, "shares_of_the_highest_filled_state_percent": {"Mn 3d": 48, "Cl 3p": 48, "N 2p": 1, "C 2p": 1, "the rest": 2}, "shares_of_the_lowest_empty_state_percent": {"N 2p": 44, "C 2p": 35, "Se 4p": 15, "Mn 3d": 2, "the rest": 3}}, "ground_state": {"method": "r²SCAN+rVV10", "program": "our DFT code", "energy_above_hull_meV_per_atom": 302, "magnetic_order": "antiferromagnetic"}, "notes_on_the_results": {"notes": ["What a shell has below the lowest energy that is counted, as in the 2s bands of N, O and F, is left out, so its count can be short. That limit may run through a band here, so the marks and centres of C 2p and H 1s may depend on it."]}, "run_times": {"this_property": ["Our DFT code, r²SCAN+rVV10 single point with density of states (58 atoms, 36 k-points, 288-point k-mesh for the density of states, spin-polarised): 3.5 min on 16 vCPUs (AMD EPYC)."]}}